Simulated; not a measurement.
{"formula": "K3ErSi3O8(OH)2", "space_group": "Pnma", "property": "point defect", "of": {"defect": "O vacancy", "site": ["O", "8d", 0.1305, 0.0166, 0.9133]}, "method": {"name": "HSE06 supercell at one k-point, with the atoms held where r²SCAN left them after a search in PBEsol, and corrected for its size", "program": "VASP 6.6.1, with our DFT code for the band gap and the permittivities, and pydefect 0.10.1 for the correction", "known_error": "Seven anion vacancies' levels were 0.5 eV from measured ones on average."}, "notes": ["Only the nearest neighbours are listed, so longer bonds may be left out.", "The remaining notes are on the crystal's structure and ground state.", "Er is calculated as trivalent, with its 4f electrons held in the core, so their moment and levels are left out. Its PAW file is pslibrary's, regenerated with an added f projector that was set by agreement with VASP.", "The gap in r²SCAN is usually too narrow, but the 4f levels that are left out, above all Pr's and Tb's, can really lie inside a wide gap, and make the real one narrower still."], "caution": "Some of these results are doubtful; see the notes after them.", "values": {"host_band_gap_eV": 6.53, "stable_charges": [2, 0], "further_charges_may_be_stable": true, "transition_levels": [{"charges": "+2/0", "above_valence_band_eV": 3.07, "below_conduction_band_eV": 3.47}]}, "structure": {"cell": {"a": 13.141, "b": 13.466, "c": 5.846}, "sites": [["K", "4c", 0.1273, 0.25, 0.0815], ["K", "8d", 0.1379, 0.0151, 0.4135], ["Er", "4c", 0.4596, 0.25, 0.9135], ["H", "8d", 0.0713, 0.0619, 0.8859], ["Si", "4c", 0.2474, 0.25, 0.5853], ["Si", "8d", 0.0986, 0.6035, 0.9126], ["O", "4c", 0.1261, 0.25, 0.5756], ["O", "4c", 0.2962, 0.25, 0.8351], ["O", "8d", 0.0313, 0.6307, 0.1354], ["O", "8d", 0.0429, 0.6305, 0.6765], ["O", "8d", 0.1305, 0.0166, 0.9133], ["O", "8d", 0.2128, 0.6532, 0.9336]], "relaxed_in": "r²SCAN", "starting_structure": "a calculated one from the Materials Project"}, "ground_state": {"method": "r²SCAN", "program": "our DFT code", "energy_above_hull_meV_per_atom": 0, "magnetic_order_without_4f_moments": "none"}, "notes_on_the_results": {"notes": ["Charges from +2 to 0 were calculated, in a supercell of 152 atoms whose images lie 11.7 Å apart. There, at one mean-value k-point, away from Γ, VASP relaxed seven defect structures with PBEsol, and then, with r²SCAN, the best at each charge that the defect held. A relaxation stops, often at its first step in the second functional, once it is predicted to gain under 4 meV more in the first or 8 meV in the second, and that gain is counted. One that runs out of steps may have up to 50 meV left. The size correction (after Kumagai and Oba) uses a static permittivity of 6.5 to 12.2 by axis. Of three sites it is on the one that is lowest at a charge of +2, by 1.27 and 2.37 eV in PBEsol. Its other charges were started only there, and on another site its levels may differ. Of the six sites that O has, only three were calculated.", "VASP then ran HSE06 on three of the defect's structures and on the perfect cell, with the atoms held. Those are the states that were stable in r²SCAN or might become so, and the hybrid hasn't tested any other charge. The valence-band top is the perfect cell's highest level, moved by r²SCAN's step from its k-point to the true top, and the gap of 6.5 eV is HSE06's by our DFT code. The 4f electrons of Er are held in the core, so any band edge, level or trapping that they would bring is left out.", "As the Fermi level rises through the gap, the defect's charge goes from +2 to 0. (+2/0) lies 3.07 eV above the valence-band top and 3.47 eV below the conduction-band bottom. It takes more than one electron at once (negative U), and there the charge +1 lies 2.04 eV higher. No negative state was found to be stable in the gap.", "Counting from the valence-band top, the study from r²SCAN's energies, in the same gap, has (+2/0) at 2.93 eV.", "At a charge of +2, one O atom nearby moves 1.3 Å towards the site, and then has 2 Si at 1.68 to 1.72 Å and 1 Er at 2.38 Å, while one other O atom moves 1.0 Å. At a charge of 0, one H atom nearby moves 1.0 Å, into the empty site, and then has 1 Si at 1.50 Å.", "No run was made at a negative charge, since the search stops where PBEsol shows no level of the defect's own for more electrons, so such a state isn't ruled out.", "HSE06 often makes so wide a gap too narrow, by a few tenths of an eV or, in the widest, by over 2 eV, so levels may lie further from one edge or both than is given, and one just inside the true gap may be missed."]}, "run_times": {"this_property": ["Our DFT code, r²SCAN single point (76 atoms, 8 k-points): 34 s on 4 vCPUs (AMD EPYC).", "Our DFT code, HSE06 single point (76 atoms, 6 k-points): 3.7 min on 32 vCPUs (AMD EPYC).", "Our DFT code, r²SCAN single point with band energies (76 atoms, 45 k-points, bands at 4 k-points): 25 s on 16 vCPUs (AMD EPYC).", "Our DFT code, r²SCAN DFPT Γ-point phonons, permittivity and Born charges with their ground state (76 atoms, 8 k-points): 67 min on 16 vCPUs (AMD EPYC).", "pydefect, finite-size charge corrections, 10 runs: 2 to 4 s each on 4 vCPUs, summing to 32 s.", "Its runs, timed or not, include those on the perfect crystal, and the semilocal search for the defect's structures."]}}